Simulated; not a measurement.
{"series": "Ge on Al in AlN", "what_changes": "the dopant's concentration, and with it the shape of its ordered array", "about": "These values are gathered from the members' own records, and the series may have further members that aren't given here. A pair of members is compared in the methods that have both. The methods disagree on it if two put it in opposite orders, each by more than any stated margin, and it's otherwise too close to tell if one is within that margin. Signs are counted likewise. A percentage is null where the mean size is within the margin. Agreement between methods doesn't show that they're right.", "quantities": [{"quantity": "free electrons for each dopant, with holes negative", "methods_and_checks": ["Plane-wave PAW calculations in VASP 6.6.1 (our patched build) of ordered supercells with the undoped lattice, on r²SCAN's structures (with rVV10 in a layered host), with no spin–orbit coupling. Our own script unfolds their bands onto the host's."], "members": [{"member": "1.39% of the Al sites (6.7×10²⁰ cm⁻³)", "note": "In r²SCAN, TASK and LAK it has a moment. In r²SCAN, TASK and LAK a band edge isn't well defined.", "r²SCAN": 0.0, "TASK": 0.0, "LAK": 0.0}, {"member": "2.78% of the Al sites (1.3×10²¹ cm⁻³)", "note": "In HSE06, r²SCAN, TASK and LAK it has a moment. In HSE06, r²SCAN, TASK and LAK a band edge isn't well defined.", "HSE06": 0.0, "r²SCAN": 0.0, "TASK": 0.0, "LAK": 0.0}, {"member": "6.25% of the Al sites (3.0×10²¹ cm⁻³)", "note": "In HSE06, TASK and LAK it has a moment. In HSE06, r²SCAN, TASK and LAK its carriers are neither clearly free nor clearly bound. In HSE06, r²SCAN, TASK and LAK a band edge isn't well defined."}], "agreement": {"margin": 0.15, "all methods": {"on_each_member's_sign": {"agree": 0, "disagree": 0, "too_close_to_tell": 2}, "on_each_pair's_order": {"agree": 0, "disagree": 0, "too_close_to_tell": 1}}, "TASK against r²SCAN": {"on_each_member's_sign": {"agree": 0, "disagree": 0, "too_close_to_tell": 2}, "on_each_pair's_order": {"agree": 0, "disagree": 0, "too_close_to_tell": 1}, "mean_difference": 0.0, "mean_absolute_difference_as_percent_of_the_mean_size": null, "mean_absolute_difference_in_changes_between_members_as_percent_of_their_mean_size": null}, "LAK against r²SCAN": {"on_each_member's_sign": {"agree": 0, "disagree": 0, "too_close_to_tell": 2}, "on_each_pair's_order": {"agree": 0, "disagree": 0, "too_close_to_tell": 1}, "mean_difference": 0.0, "mean_absolute_difference_as_percent_of_the_mean_size": null, "mean_absolute_difference_in_changes_between_members_as_percent_of_their_mean_size": null}}}, {"quantity": "the gap between the cell's own filled and empty bands, at the undoped lattice, in eV", "methods_and_checks": ["Plane-wave PAW calculations in VASP 6.6.1 (our patched build) of ordered supercells with the undoped lattice, on r²SCAN's structures (with rVV10 in a layered host), with no spin–orbit coupling. Our own script unfolds their bands onto the host's. It's over the k-points that were run, and counts the dopant's own bands. It's negative where they overlap, and isn't given where the carriers are clearly free or a band is partly filled."], "members": [{"member": "1.39% of the Al sites (6.7×10²⁰ cm⁻³)", "note": "In r²SCAN, TASK and LAK it has a moment. In r²SCAN, TASK and LAK a band edge isn't well defined.", "r²SCAN": 0.551, "TASK": 0.861, "LAK": 0.888}, {"member": "2.78% of the Al sites (1.3×10²¹ cm⁻³)", "note": "In HSE06, r²SCAN, TASK and LAK it has a moment. In HSE06, r²SCAN, TASK and LAK a band edge isn't well defined.", "HSE06": 0.915, "r²SCAN": 0.425, "TASK": 0.746, "LAK": 0.787}, {"member": "6.25% of the Al sites (3.0×10²¹ cm⁻³)", "note": "In HSE06, TASK and LAK it has a moment. In HSE06, r²SCAN, TASK and LAK its carriers are neither clearly free nor clearly bound. In HSE06, r²SCAN, TASK and LAK a band edge isn't well defined."}], "agreement": {"margin": 0.01, "all methods": {"on_each_member's_sign": {"agree": 2, "disagree": 0}, "on_each_pair's_order": {"agree": 1, "disagree": 0}}, "TASK against r²SCAN": {"on_each_member's_sign": {"agree": 2, "disagree": 0}, "on_each_pair's_order": {"agree": 1, "disagree": 0}, "mean_difference": 0.316, "mean_absolute_difference_as_percent_of_the_mean_size": 64.7, "mean_absolute_difference_in_changes_between_members_as_percent_of_their_mean_size": 8.7}, "LAK against r²SCAN": {"on_each_member's_sign": {"agree": 2, "disagree": 0}, "on_each_pair's_order": {"agree": 1, "disagree": 0}, "mean_difference": 0.35, "mean_absolute_difference_as_percent_of_the_mean_size": 71.6, "mean_absolute_difference_in_changes_between_members_as_percent_of_their_mean_size": 19.8}}}, {"quantity": "the lattice's mean linear strain over the dopants' density, in Å³", "methods_and_checks": ["r²SCAN in VASP 6.6.1 (our patched build): the stress of an ordered supercell, relaxed at the undoped lattice, over the host's stiffness. Against measured lattices, for 17 dopants in Si, Ge, diamond, GaAs, GaSb and two oxides, the median error in the strain over the dopants' density was 0.25 Å³, or 9%, with every sign right, which passed our check. In those oxides, Nb's in SrTiO₃ was 1% too large, and Sn's in In₂O₃ 37% too small. It has no layered host."], "members": [{"member": "1.39% of the Al sites (6.7×10²⁰ cm⁻³)", "note": "In r²SCAN, TASK and LAK it has a moment. In r²SCAN, TASK and LAK a band edge isn't well defined.", "r²SCAN": 2.09}, {"member": "2.78% of the Al sites (1.3×10²¹ cm⁻³)", "note": "In HSE06, r²SCAN, TASK and LAK it has a moment. In HSE06, r²SCAN, TASK and LAK a band edge isn't well defined.", "r²SCAN": 2.06}, {"member": "6.25% of the Al sites (3.0×10²¹ cm⁻³)", "note": "In HSE06, TASK and LAK it has a moment. In HSE06, r²SCAN, TASK and LAK its carriers are neither clearly free nor clearly bound. In HSE06, r²SCAN, TASK and LAK a band edge isn't well defined.", "r²SCAN": 2.03}]}]}